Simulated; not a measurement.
{"material": "amorphous Ge₄₈Se₂₇Te₂₅", "nominal_atomic_percent": {"Ge": 48.0, "Se": 27.0, "Te": 25.0}, "how_its_cells_were_made": "A learned potential (a NEP) cooled 6 melts of about 100 atoms (starting temperature 1200 K) at 0.7 K/ps, under 0.3 GPa, and another, PET-MAD, annealed them. VASP, in r²SCAN+rVV10 without spin, then relaxed each glass's atoms and volume at 0 K. The melts were cooled under a load, which was chosen to bring six trial glasses near their measured densities. So fast a quench leaves more disorder than a real glass has, and the composition may really crystallise or unmix.", "cell": "Number 4 of 6. One cell's values scatter about the glass's.", "atoms_in_the_cell": {"Ge": 48, "Se": 27, "Te": 25}, "structure": {"method": "A learned potential's quench, last relaxed in r²SCAN+rVV10 by our DFT code.", "cubic_cell_side_angstrom": 14.08, "positions_angstrom": {"Ge": [[7.9, 11.54, 3.54], [10.51, 9.77, 5.33], [6.11, 7.03, 1.15], [2.33, 8.9, 7.24], [12.91, 8.71, 2.29], [8.82, 5.04, 9.45], [5.28, 5.33, 7.22], [5.18, 2.85, 5.15], [3.26, 5.74, 0.39], [10.07, 9.48, 9.98], [8.69, 2.52, 9.63], [11.07, 4.51, 14.01], [9.69, 9.59, 0.83], [2.03, 0.32, 10.27], [9.13, 12.46, 7.13], [2.08, 14.07, 0.74], [13.13, 0.39, 5.86], [11.25, 0.49, 2.66], [10.5, 13.59, 10.75], [3.23, 10.19, 0.16], [5.43, 7.63, 9.72], [0.2, 7.38, 13.54], [1.96, 12.99, 3.09], [8.85, 0.52, 5.77], [7.3, 2.33, 6.51], [3.26, 2.12, 0.12], [5.96, 7.69, 6.34], [12.1, 9.74, 11.5], [4.17, 12.22, 5.26], [7.61, 2.86, 0.95], [12.68, 7.09, 7.94], [13.75, 4.12, 3.24], [9.09, 11.77, 9.63], [3.15, 12.81, 8.48], [0.77, 4.0, 8.79], [13.99, 2.58, 13.61], [13.42, 6.83, 5.59], [1.36, 3.77, 6.34], [13.4, 4.93, 11.0], [6.98, 9.68, 12.08], [8.4, 1.91, 12.02], [6.41, 13.5, 13.81], [5.47, 1.42, 1.05], [7.24, 9.26, 0.44], [6.9, 5.93, 3.27], [0.32, 10.31, 8.07], [13.59, 10.98, 1.05], [0.88, 12.61, 11.62]], "Se": [[7.9, 10.76, 5.82], [6.1, 1.31, 12.15], [4.81, 8.75, 11.73], [10.06, 11.18, 2.63], [6.7, 9.01, 8.26], [3.52, 2.81, 6.92], [0.52, 2.2, 4.69], [3.84, 7.53, 1.86], [7.07, 11.79, 10.97], [12.44, 2.54, 1.77], [4.85, 5.08, 4.23], [11.36, 11.81, 6.53], [12.35, 4.79, 8.64], [7.69, 7.75, 4.6], [13.35, 9.07, 4.68], [0.33, 6.85, 1.77], [1.79, 10.64, 2.22], [8.59, 8.12, 11.32], [1.57, 5.99, 5.24], [5.26, 12.61, 7.44], [5.46, 5.22, 13.76], [10.74, 10.99, 13.29], [10.9, 1.57, 4.94], [2.54, 10.56, 9.36], [13.93, 8.22, 9.58], [2.04, 6.24, 12.5], [2.27, 3.89, 1.47]], "Te": [[13.33, 12.89, 3.5], [8.5, 4.63, 6.77], [9.27, 0.83, 0.17], [11.87, 2.86, 11.92], [4.13, 1.25, 3.44], [10.63, 1.12, 8.6], [11.67, 5.24, 4.65], [11.91, 6.76, 12.45], [13.76, 13.94, 13.61], [1.68, 12.75, 6.32], [8.6, 3.95, 3.12], [12.75, 12.11, 10.11], [3.66, 12.73, 13.16], [10.21, 8.03, 7.73], [0.79, 9.88, 12.79], [6.12, 5.11, 9.96], [4.03, 9.26, 5.29], [7.49, 14.05, 3.62], [0.14, 1.39, 8.8], [10.6, 7.42, 1.98], [8.51, 4.49, 12.99], [2.53, 2.55, 11.64], [3.19, 6.78, 8.64], [5.86, 10.71, 2.1], [6.43, 1.48, 8.8]]}}, "density": {"method": "The volume that VASP's r²SCAN+rVV10 gave after the learned potential's quench.", "known_error": "It was about 4% under the measured density in 32 chalcogenide glasses and films.", "g_per_cm3": 5.24}, "thermal_conductivity": {"method": "Calculated by the harmonic theory of Allen and Feldman, in r²SCAN+rVV10 without spin, by our plane-wave PAW DFT code. That relaxed the cell's atoms again at its volume, to 0.003 eV/Å, and found its force constants by perturbation theory, at 300 eV and Γ. They were interpolated to 4×4×4 wavevectors. The long-ranged forces of the Born charges are left out in this cell, where the filled and empty levels at that k-point, which may be a defect's, lie within 0.5 eV, and the levels there are smeared by 0.05 eV. A mode's diffusivity sums its couplings to the others by the heat flux, and we gave that sum's delta function a Gaussian's standard deviation of 0.37 meV, which is four spacings of the lower half of the modes. The modes have Bose–Einstein statistics, and the structure is frozen at every temperature. Anharmonicity, the long free paths of sound waves, any electrons' heat and a film's interfaces are left out.", "known_error": "It usually reads low, and it failed its check on changes. For about 35 chalcogenide glasses and films at room temperature, it gave a median of about 0.75 of the measured value, and 0.6 to 1.15 for eight in ten. Most bulk selenides read about 0.7, as did Ge₂Sb₂Te₅, the best-measured film, while one laboratory's films and two Te-rich glasses mostly read high. It followed the changes among bulk Ge–Ga–Se glasses, but among like tellurides it did worse than assuming none. Other temperatures are unchecked, and many such glasses soften or crystallise below 600 K.", "at_300_k_w_per_m_k": 0.186, "along_x_y_and_z_at_300_k_w_per_m_k": [0.171, 0.179, 0.208], "by_temperature_w_per_m_k": {"100 K": 0.169, "150 K": 0.179, "200 K": 0.183, "250 K": 0.185, "300 K": 0.186, "400 K": 0.187, "500 K": 0.188, "600 K": 0.188}}, "run_times": ["r²SCAN+rVV10 relaxation, perturbation theory and Allen–Feldman sums in our DFT code (100 atoms): 907 s on 16 vCPUs (AMD EPYC)."]}